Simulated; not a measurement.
{"formula": "Bi7Cu4S12", "space_group": "C2/m", "property": "relaxed structure and formation energy", "method": {"name": "r²SCAN", "program": "dft", "known_error": "On compounds other than oxides and halides in our tests, it missed measured formation enthalpies by 0.06 eV per atom and volumes by 1.6% on average. Its competing phases and elements may have used any of our builds. Put on one zero, their energies agreed within 0.13 meV per atom in nine of ten, but about one magnetic run in fifty ended in another state."}, "notes": ["The values with spin–orbit coupling rest on a further run, with no atom moved. All the others leave it out. In our tests on four compounds of Pb, formation energies lay 0.12 eV per atom below measured enthalpies on average without the coupling, and 0.03 below with it.", "The hull is built from a list of measured and predicted phases of these elements, in the same method. Most of those were relaxed by a learned potential and then loosely by DFT, which in a few left the potential's cell as it was.", "In our tests the cohesive energies of 22 transition metals missed by 0.4 eV per atom on average, and a compound carries its elements' errors in proportion.", "Without spin–orbit coupling, which lowers free atoms of Tl, Pb, Bi and Po, the cohesive energy is too high.", "The states at the Fermi level are averaged over about 0.1 eV.", "A label such as Bi1 counts that element's sites, in the structure's order.", "The formation energy is relative to rhombohedral Bi, fcc Cu and orthorhombic S₈.", "Our list of phases has no other structure of this formula, so none was compared."], "values": {"formation_energy_eV_per_atom": -0.334, "energy_above_hull_meV_per_atom": 40, "cohesive_energy_eV_per_atom": 3.25, "band_gap_eV": 0.0, "states_at_fermi_level_per_eV_per_atom": 0.13, "unenhanced_sommerfeld_coefficient_mJ_per_K2_per_mol_of_atoms": 0.32, "density_g_per_cm3": 6.51, "volume_Å3_per_atom": 23.3, "magnetic_order": "none", "formation_energy_with_spin_orbit_eV_per_atom": -0.267, "band_gap_with_spin_orbit_eV": 0.0, "states_at_fermi_level_with_spin_orbit_per_eV_per_atom": 0.16, "dimensions_of_bonding": 3, "is_polar": false, "nearest_neighbours_Å": {"Cu–S": 2.22, "Bi–S": 2.6}, "neighbours": {"Bi1": "6 S (4 at 2.78 and 2 at 2.92 Å) [BiS₆ octahedron, angles 86 to 94°]", "Bi2": "5 S (2 at 2.65, 1 at 2.70 and 2 at 3.05 Å) [2 more S at 3.54 Å]", "Bi3": "5 S (1 at 2.60, 2 at 2.69 and 2 at 3.14 Å)", "Bi4": "6 S at 2.73 to 3.04 Å", "Cu1": "4 S (1 at 2.22, 2 at 2.29 and 1 at 3.22 Å) [CuS₃ trigonal plane; 1 more S at 3.40 Å]", "Cu2": "4 S (2 at 2.33 and 2 at 2.35 Å) [CuS₄, with angles of 86, 110, 114 and 116°]", "S1": "3 Bi (1 at 2.70 and 2 at 2.73 Å) and 1 Cu at 3.22 Å", "S2": "2 Cu at 2.29 Å (118° apart) and 4 Bi (1 at 2.92, 1 at 3.03 and 2 at 3.04 Å)", "S3": "2 Cu at 2.33 Å (114° apart) and 3 Bi (1 at 2.60 and 2 at 3.14 Å)", "S4": "1 Cu at 2.22 Å and 2 Bi at 2.69 Å", "S5": "2 Cu at 2.35 Å (94° apart) and 2 Bi at 2.65 Å", "S6": "5 Bi (1 at 2.74, 2 at 2.78 and 2 at 3.05 Å)"}, "shortest_distances_of_other_pairs_Å": {"Bi–Cu": 3.42, "Cu–Cu": 3.44, "Bi–Bi": 3.92}, "lowest_mixture_of_other_formulas": [{"formula": "BiCuS2", "space_group": "Pnma", "share_of_atoms": 0.696, "formation_energy_eV_per_atom": -0.361, "structure_is_from": "the Materials Project"}, {"formula": "Bi2S3", "space_group": "Pnma", "share_of_atoms": 0.29, "formation_energy_eV_per_atom": -0.427, "structure_is_from": "the Materials Project"}, {"formula": "Bi", "share_of_atoms": 0.015}], "energy_above_that_mixture_meV_per_atom": 40}, "measured": ["Measured: volume 22.27 Å³/atom (diffraction)."], "structure": {"cell": {"a": 18.515, "b": 3.923, "c": 15.116, "beta": 102.56}, "sites": [["Bi", "2a", 0, 0, 0], ["Bi", "4i", 0.0096, 0, 0.7202], ["Bi", "4i", 0.2358, 0, 0.3706], ["Bi", "4i", 0.3281, 0, 0.0886], ["Cu", "4i", 0.3343, 0, 0.8587], ["Cu", "4i", 0.4087, 0, 0.5082], ["S", "4i", 0.1577, 0, 0.7828], ["S", "4i", 0.1609, 0, 0.0618], ["S", "4i", 0.1603, 0, 0.4972], ["S", "4i", 0.3501, 0, 0.7171], ["S", "4i", 0.4749, 0, 0.3921], ["S", "4i", 0.4794, 0, 0.1228]], "relaxed_in": "r²SCAN", "before_relaxation": {"source": "a calculated one from the Materials Project", "space_group": "C2/m", "cell": {"a": 18.471, "b": 3.945, "c": 15.223, "beta": 102.49}, "sites": [["Bi", "2a", 0, 0, 0], ["Bi", "4i", 0.0084, 0, 0.7201], ["Bi", "4i", 0.2379, 0, 0.3709], ["Bi", "4i", 0.3288, 0, 0.0888], ["Cu", "4i", 0.3468, 0, 0.8613], ["Cu", "4i", 0.4084, 0, 0.5102], ["S", "4i", 0.1574, 0, 0.7831], ["S", "4i", 0.1604, 0, 0.0608], ["S", "4i", 0.1614, 0, 0.4979], ["S", "4i", 0.3508, 0, 0.7156], ["S", "4i", 0.4745, 0, 0.3926], ["S", "4i", 0.4826, 0, 0.1244]]}}, "notes_on_the_results": {"notes": ["DFT reaches this structure both by itself and after a learned potential has taken the relaxation's first steps. No distortion of lower symmetry was looked for, except any that an order of spins or orbitals brings, so the crystal may be unstable against one.", "Through its 5 to 6 S, each Bi shares edges with 4 to 8 Bi and 0 to 3 Cu, and corners with 0 to 6 Bi (Bi–S–Bi 167 to 169°) and 2 to 6 Cu. Through its 4 S, Cu1 shares edges with 3 Bi, and corners with 7 Bi and 2 Cu (Cu–S–Cu 118°). Through its 4 S, Cu2 shares edges with 1 Bi and 1 Cu, and corners with 8 Bi and 2 Cu (Cu–S–Cu 114°).", "The relaxed crystal is itself among the listed phases, one from the Materials Project, and the Materials Project or the COD lists a sample in its space group.", "No lower state came from starting with parallel spins."]}, "run_times": {"relaxation_and_ground_state": ["The learned potential PET-MAD, first guess at the structure, which DFT may not use (23 atoms): 13 s on 4 vCPUs (AMD EPYC).", "r²SCAN single point, 5 runs (23 atoms): from 11 s (24 k-points, spin-polarised) to 28 s (80 k-points, spin-polarised, light settings) on 16 vCPUs, summing to 81 s.", "r²SCAN relaxation, 3 runs (23 atoms): from 28 s (40 k-points, 6 steps) to 1.7 min (225 k-points, 7 steps) on 16 vCPUs (Intel Xeon), summing to 2.9 min.", "r²SCAN single point with band energies (23 atoms, 90 k-points, bands at 131 k-points): 25 s on 16 vCPUs (AMD EPYC).", "r²SCAN single point with density of states (23 atoms, 40 k-points, 320-point k-mesh for the density of states): 36 s on 16 vCPUs (Intel Xeon).", "r²SCAN+SOC single point with density of states (23 atoms, 40 k-points, 320-point k-mesh for the density of states): 1.9 min on 16 vCPUs (Intel Xeon).", "Together these used 1.9 vCPU-hours."]}}